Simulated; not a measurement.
{"material": "amorphous Zn₆₆Al₃₄ oxide", "family": "amorphous oxide semiconductors", "design": {"base": "Zn", "second": "Al", "second_percent": 34, "third": null, "third_percent": 0, "fourth": null, "fourth_percent": 0}, "nominal_atomic_percent": {"Al": 15.67, "O": 53.92, "Zn": 30.41}, "method": "One cell of this glass, which learned potentials quenched from the melt and DFT then relaxed. One cell's values scatter about the glass's. Springs kept the hot anions from pairing. So fast a quench leaves more disorder than a real glass has, and the composition may really crystallise or unmix. VASP then calculated the cells in r²SCAN+rVV10 at one k-point, without spin. A learned potential proposes how the ions follow a strain or a field, and directions in which it slides are pinned. That can leave one cell's modulus a fifth too high. The moduli are Voigt's averages, an upper bound. Neighbours are counted within 1.32 times the cation's usual distance to its three nearest anions, and their means are over the cations. The mean bond length averages each kind of bond's median. The formation energy is from the elements' crystals and molecules, with no correction. The electrons' responses are plain r²SCAN's. The spectrum is of independent electrons on a finer mesh, with the empty bands raised by HSE06's shift. Tauc's line is fitted where α is 30,000 to 200,000 per cm, and no gap is given where it ends well below the cells' lowest transitions. The index is at 633 nm, from ε∞ in a finite field, with that spectrum's dispersion.", "check_against_measurements": {"summary": "Against measurements on dense films and bulk glasses of oxides and oxynitrides, this method's mean error, and its root-mean-square error in a change, were: density 1% low and 5% (45 cases); Young's modulus 18% low and 21% (29 cases); index 1% high and 3% (34 cases); dielectric constant κ 3% low and 37% (76 cases); Tauc gap 13% low and 23% (31 cases, and 1 with no value). Over amorphous materials of all sorts, they were 1% high and 2% for 50 bond lengths, and 1% high and 13% for 53 coordination numbers. No formation energy or thermal conductivity was compared.", "properties": {"density": {"bar": "met", "least_change_taken_as_resolved": "12%"}, "Young's modulus": {"bar": "missed, with an error in a change of 21% (23% among films), against a bar of 11% and 64% for predicting no change", "least_change_taken_as_resolved": "26%"}, "refractive index": {"bar": "missed, with an error in a change of 4.1% among films, against a bar of 3.5% and 19% for predicting no change", "least_change_taken_as_resolved": "7%"}, "dielectric constant κ": {"bar": "missed, with an error in a change of 37% (45% among films), against a bar of 15% and 90% for predicting no change", "least_change_taken_as_resolved": "57%"}, "mean bond length": {"bar": "missed, with an error in a change of 2.7% among films, against a bar of 2% and 22% for predicting no change", "least_change_taken_as_resolved": "4%"}, "mean coordination number": {"bar": "missed, with an error in a change of 13% (15% among films), against a bar of 10% and 69% for predicting no change", "least_change_taken_as_resolved": "17%"}}}, "atoms_in_the_cell": {"Al": 16, "O": 55, "Zn": 31}, "density_g_per_cm3": 4.309, "youngs_modulus_gpa": 74.512, "mean_coordination": 3.936, "mean_bond_length_angstrom": 1.9, "formation_energy_ev_per_atom": -2.159, "bulk_modulus_gpa": 47.79, "shear_modulus_gpa": 30.042, "failures": [], "structure_from_the_learned_potential": {"cubic_cell_side_angstrom": 10.962, "positions_angstrom": {"Al": [[10.902, 10.773, 10.554], [5.322, 4.884, 2.442], [4.489, 3.286, 10.862], [10.32, 10.238, 4.12], [7.265, 3.372, 4.603], [5.914, 0.36, 10.403], [6.478, 10.535, 7.667], [5.05, 8.591, 9.269], [9.351, 8.838, 1.279], [9.7, 1.974, 5.902], [7.474, 3.609, 1.46], [4.956, 1.006, 5.371], [3.102, 7.239, 6.947], [6.115, 7.935, 1.365], [2.065, 4.777, 0.928], [9.099, 4.455, 9.912]], "O": [[2.822, 3.248, 0.517], [10.959, 8.664, 4.987], [7.751, 8.372, 1.828], [3.429, 1.883, 5.548], [8.495, 4.727, 0.574], [1.844, 2.773, 3.358], [1.602, 4.142, 8.325], [4.858, 1.715, 10.355], [5.411, 7.634, 10.717], [8.762, 10.855, 3.409], [3.616, 5.5, 1.674], [6.147, 6.375, 2.15], [4.513, 4.586, 9.688], [1.375, 7.262, 7.535], [10.209, 7.458, 0.645], [4.813, 8.626, 2.408], [9.048, 3.093, 4.688], [3.859, 5.677, 6.718], [10.518, 0.391, 8.927], [3.034, 0.111, 1.481], [9.931, 2.896, 9.811], [8.947, 7.381, 6.815], [6.393, 1.88, 4.835], [0.527, 1.134, 0.635], [0.442, 2.348, 6.262], [5.091, 10.645, 4.201], [2.044, 6.154, 10.665], [8.594, 2.155, 7.235], [1.2, 9.488, 10.358], [1.742, 7.932, 2.307], [0.295, 5.501, 5.45], [7.411, 10.226, 6.232], [9.344, 10.263, 0.259], [7.676, 4.744, 8.906], [1.192, 10.782, 4.014], [3.348, 8.164, 5.452], [6.383, 7.381, 4.918], [8.472, 2.201, 1.345], [10.029, 0.263, 5.63], [2.313, 1.334, 9.044], [0.381, 4.399, 1.296], [10.555, 9.364, 2.501], [5.041, 0.404, 7.035], [6.285, 8.801, 8.076], [10.1, 5.716, 9.257], [7.118, 0.417, 9.112], [5.701, 3.71, 1.117], [1.898, 10.221, 7.076], [9.49, 6.296, 3.288], [6.343, 10.885, 1.078], [7.093, 4.181, 3.083], [6.863, 4.479, 5.898], [3.621, 7.911, 8.526], [4.662, 10.18, 9.844], [4.621, 4.705, 4.043]], "Zn": [[3.181, 0.439, 10.485], [1.87, 9.38, 5.269], [0.783, 2.43, 9.165], [10.767, 7.224, 6.293], [0.136, 10.954, 7.188], [8.183, 0.328, 1.612], [3.48, 4.511, 8.156], [7.38, 0.154, 4.589], [3.203, 0.766, 7.501], [8.569, 6.251, 8.153], [7.37, 8.301, 6.374], [0.973, 5.929, 8.994], [1.1, 7.782, 0.371], [4.797, 10.645, 2.23], [4.993, 8.713, 4.498], [7.617, 6.895, 3.381], [9.925, 5.74, 1.385], [1.585, 9.97, 2.225], [7.479, 3.64, 7.437], [0.873, 4.181, 6.58], [5.423, 5.708, 5.539], [9.904, 4.763, 4.366], [0.065, 7.57, 3.331], [4.094, 6.228, 10.583], [10.309, 2.68, 0.894], [8.82, 1.327, 8.985], [3.327, 3.45, 4.242], [2.042, 1.848, 1.704], [1.907, 9.006, 8.634], [1.544, 1.536, 4.821], [3.482, 7.266, 2.422]]}}, "structure_relaxed_by_dft": {"cubic_cell_side_angstrom": 10.876, "positions_angstrom": {"Al": [[10.847, 10.701, 10.492], [5.231, 4.88, 2.443], [4.441, 3.241, 10.848], [10.263, 10.163, 4.066], [7.29, 3.447, 4.59], [5.837, 0.297, 10.319], [6.483, 10.471, 7.573], [5.017, 8.516, 9.156], [9.299, 8.751, 1.231], [9.627, 1.973, 5.913], [7.413, 3.629, 1.479], [4.936, 1.122, 5.322], [3.045, 7.118, 6.875], [6.073, 7.963, 1.373], [2.026, 4.744, 0.935], [8.937, 4.391, 9.762]], "O": [[2.788, 3.2, 0.605], [10.868, 8.623, 4.975], [7.736, 8.272, 1.835], [3.384, 1.94, 5.528], [8.382, 4.722, 0.515], [1.623, 2.838, 3.472], [1.566, 4.16, 8.267], [4.85, 1.69, 10.329], [5.37, 7.63, 10.641], [8.716, 10.786, 3.366], [3.542, 5.454, 1.704], [6.014, 6.379, 2.126], [4.481, 4.537, 9.676], [1.331, 7.224, 7.485], [10.149, 7.421, 0.487], [4.762, 8.616, 2.43], [9.06, 3.114, 4.688], [3.763, 5.537, 6.646], [10.485, 0.382, 8.856], [3.009, 0.185, 1.52], [9.813, 2.849, 9.72], [8.82, 7.089, 6.517], [6.381, 1.963, 4.761], [0.502, 1.099, 0.724], [0.418, 2.379, 6.415], [5.098, 10.628, 4.207], [2.011, 6.096, 10.575], [8.435, 1.999, 7.173], [1.281, 9.464, 10.318], [1.76, 7.86, 2.328], [0.521, 5.509, 5.224], [7.436, 10.16, 6.154], [9.269, 10.185, 0.223], [7.47, 4.566, 8.803], [1.227, 10.711, 3.978], [3.333, 8.048, 5.387], [6.322, 7.304, 4.867], [8.373, 2.201, 1.355], [10.04, 0.302, 5.56], [2.317, 1.41, 8.981], [0.346, 4.376, 1.323], [10.497, 9.268, 2.457], [5.095, 0.53, 6.981], [6.24, 8.74, 7.953], [9.898, 5.603, 8.974], [7.074, 0.362, 9.07], [5.639, 3.65, 1.207], [1.968, 10.15, 7.031], [9.474, 6.209, 3.217], [6.29, 10.643, 1.048], [7.132, 4.301, 3.09], [6.838, 4.474, 5.935], [3.608, 7.759, 8.452], [4.553, 10.107, 9.687], [4.59, 4.636, 4.043]], "Zn": [[3.092, 0.47, 10.44], [1.885, 9.301, 5.226], [0.712, 2.421, 8.867], [10.68, 7.127, 6.227], [0.175, 10.81, 7.128], [8.116, 0.318, 1.573], [3.452, 4.414, 8.148], [7.303, 0.194, 4.513], [3.256, 0.792, 7.498], [8.311, 5.944, 7.805], [7.37, 8.247, 6.266], [0.863, 5.901, 8.962], [1.152, 7.74, 0.412], [4.75, 10.608, 2.249], [4.991, 8.681, 4.486], [7.566, 6.72, 3.346], [9.812, 5.75, 1.296], [1.594, 9.892, 2.195], [7.191, 3.362, 7.411], [0.953, 4.242, 6.481], [5.372, 5.672, 5.529], [10.098, 4.628, 4.143], [0.101, 7.477, 3.357], [4.069, 6.213, 10.507], [10.218, 2.662, 0.869], [8.755, 1.273, 8.973], [3.151, 3.551, 4.261], [1.958, 1.868, 1.833], [1.95, 8.934, 8.587], [1.494, 1.511, 4.908], [3.5, 7.196, 2.516]]}}, "run_times": ["melt and quench on the learned potential PET-MAD-S 1.6 (with VASP's single points, to correct its pressure), 6 runs (102 atoms): 3,200 to 4,021 s each on 16 vCPUs (AMD EPYC).", "r²SCAN+rVV10 relaxation in VASP, 6 runs (102 atoms): 488 to 2,297 s each on 16 vCPUs (AMD EPYC, Intel Xeon).", "r²SCAN response to a field in VASP, 4 runs (102 atoms): 940 to 2,223 s each on 16 vCPUs (AMD EPYC, Intel Xeon).", "r²SCAN+rVV10 force constants in VASP, 4 runs (102 atoms): 1,220 to 1,595 s each on 16 vCPUs (AMD EPYC, Intel Xeon).", "r²SCAN+rVV10 elastic constants in VASP, 6 runs (102 atoms): 1,533 to 2,705 s each on 16 vCPUs (AMD EPYC).", "HSE06 levels in VASP, 4 runs (102 atoms): 172 to 358 s each on 16 vCPUs (AMD EPYC, Intel Xeon).", "r²SCAN optical spectrum in VASP, 4 runs (102 atoms): 875 to 1,266 s each on 16 vCPUs (AMD EPYC, Intel Xeon)."]}